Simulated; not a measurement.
{"formula": "AgGaS2", "space_group": "I-42d", "property": "the optical frequencies, with the atoms that move in each", "method": {"name": "lattice dynamics at Γ, starting from the crystal as relaxed in r²SCAN+D3", "program": "our DFT code", "run_in": "r²SCAN+D3", "as_run": ["Our DFT code calculated the vibrations at Γ by perturbation theory in r²SCAN+D3, for the relaxed crystal."], "in_general": "The harmonic frequencies at the zone centre of the primitive cell are calculated in the ground state's own method and magnetic order, for a metal or an insulator. They leave out the longitudinal shift, anharmonicity and the rest of the zone, so they can't show that a crystal is stable. Against 15 or more crystals' measurements, r²SCAN's and HSE06's highest frequency was typically 2 or 3% off, more if soft. Our DFT code gives the force constants, or VASP the forces on displaced atoms, from which our own scripts take them. The scripts impose the crystal's symmetry and the acoustic sum rule, and find the modes."}, "notes": ["Our DFT code calculated the vibrations at Γ by perturbation theory in r²SCAN+D3, for the relaxed crystal."], "values": {"lowest_optical_vibration_at_Γ_in_cm⁻¹": 31, "highest_vibration_at_Γ_without_the_longitudinal_shift_in_cm⁻¹": 368}, "structure": {"cell": {"a": 5.731, "c": 10.308}, "sites": [["Ag", "4a", 0, 0, 0], ["Ga", "4b", 0, 0, 0.5], ["S", "8d", 0.2885, 0.25, 0.125]], "relaxed_in": "r²SCAN+D3", "starting_structure": "a measured one from the Crystallography Open Database"}, "notes_on_the_results": {"notes": ["Optical vibrations at Γ in cm⁻¹, each with the element that has the largest share of its kinetic energy: 31 (×2, 81% Ag), 58 (92% Ag), 65 (48% Ag), 99 (×2, 45% Ga), 160 (×2, 61% Ga), 191 (75% Ga), 210 (81% S), 225 (×2, 84% S), 249 (100% S), 296 (100% S), 322 (×2, 60% S), 335 (80% S), 364 (81% S), 365 (100% S), 368 (×2, 82% S). In a polar crystal these are the transverse frequencies.", "Each element's frequency in cm⁻¹, if one of its atoms moved in every primitive cell, all in step, with the other atoms held, as a root mean square over sites and directions: Ag 88, Ga 206 and S 284. The root mean square of all the frequencies at Γ, with the three acoustic ones as zero, is 230 cm⁻¹."]}, "run_times": {"this_calculation": ["Our DFT code, r²SCAN+D3 DFPT Γ-point phonons with their ground state (8 atoms, 5×5×5 k-mesh): 95 s on 16 vCPUs (Intel Xeon)."]}}